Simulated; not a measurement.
{"formula": "TmMgIn", "space_group": "P-62m", "property": "plasma frequency and Fermi velocity", "method": {"name": "r²SCAN", "program": "Our DFT code and BoltzTraP2 26.3.1", "known_error": "In our tests on 28 metals, its plasma frequencies missed the measured ones by 13% in the median and were mostly too high, most of all in the magnets Fe and FeSn, at 1.7 and 2.6 times the measured."}, "notes": ["BoltzTraP2 interpolated the bands from 540 irreducible k-points. The sums over the Fermi surface are at 300 K, without spin–orbit coupling. The plasma frequency is Drude's, unscreened. All electrons are taken to have one mean free path λ, which isn't calculated. Correlations that make electrons heavier are left out.", "The remaining notes are on the crystal's structure and ground state.", "Tm is calculated as trivalent, with its 4f electrons held in the core, so their moment and levels are left out. Its PAW file is pslibrary's, regenerated with an added f projector that was set by agreement with VASP."], "values": {"plasma_frequency_eV": 2.09, "rms_fermi_velocity_1e5_m_per_s": 5.68, "resistivity_times_mean_free_path_1e-16_ohm_m2": 65.5, "lowest_plasma_frequency_eV": 1.76, "highest_plasma_frequency_eV": 2.63, "resistivity_times_mean_free_path_along_best_axis_1e-16_ohm_m2": 43.2, "resistivity_times_mean_free_path_along_worst_axis_1e-16_ohm_m2": 88.4}, "structure": {"cell": {"a": 7.422, "c": 4.621}, "sites": [["Tm", "3f", 0.4362, 0, 0], ["Mg", "3g", 0.7585, 0, 0.5], ["In", "1a", 0, 0, 0], ["In", "2d", "1/3", "2/3", 0.5]], "relaxed_in": "r²SCAN", "starting_structure": "a calculated one from the Materials Project"}, "ground_state": {"method": "r²SCAN", "program": "our DFT code", "energy_above_hull_meV_per_atom": 0, "magnetic_order_without_4f_moments": "none"}, "notes_on_the_results": {"notes": ["The plasma frequency is 1.76 eV in the ab plane and 2.63 along c, with a root mean square of 2.09. On their own k-mesh, these sums have 0.13 states per eV and atom at the Fermi level.", "The resistivity times λ is 88.4 × 10⁻¹⁶ Ω m² in the ab plane and 43.2 along c, with a harmonic mean of 65.5."]}, "run_times": {"this_property": ["Our DFT code, r²SCAN single point with band energies (9 atoms, 243 k-points, bands at 48 k-points): 29 s on 4 vCPUs (AMD EPYC).", "Our DFT code, r²SCAN single point with band energies, 6 runs (9 atoms, 243 k-points): from 10 s (bands at 96 k-points) to 24 s (bands at 540 k-points) on 16 vCPUs (AMD EPYC), summing to 1.9 min.", "BoltzTraP2, band interpolation and Boltzmann transport, 4 runs (9 atoms, 6 bands): from 4 s (48 irreducible k-points) to 6 s (540 irreducible k-points) on 4 vCPUs (AMD EPYC), summing to 20 s.", "Together these used 34 vCPU-minutes."]}}